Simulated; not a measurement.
{"formula": "Ca4SnBi2", "space_group": "C2/m", "property": "Mössbauer parameters", "of": {"nucleus": "119Sn"}, "method": {"name": "r²SCAN+rVV10", "program": "dft", "known_error": "In our tests its isomer shifts missed 27 measured ones by 0.12 mm/s on average, and its splittings were typically a quarter off, and too large for tin(II)."}, "notes": ["The parameters are for atoms at rest. Velocities are for the γ ray of 23.87 keV. The splitting has the sign of eQVzz, for the excited level's tabulated quadrupole moment Q of −132 mb (Stone, IAEA, INDC(NDS)-0833, 2021).", "The isomer shift is against CaSnO₃ or SnO₂, from the density at the nucleus by a straight line that is fitted to the measured shifts of 27 sites. How well it ranks similar crystals hasn't been tested.", "Spin–orbit coupling is left out, which can move the gradients at and beside Sn and Bi. In our tests it moved some heavy elements' by next to nothing, and Bi's in Bi₂Se₃ by over half.", "The remaining notes are on the crystal's structure and ground state.", "The ground state's two gaps alone don't show whether spin–orbit coupling has inverted the bands."], "caution": "The crystal's structure or ground state is in some doubt; see the notes after the results.", "structure": {"cell": {"a": 12.202, "b": 4.898, "c": 9.015, "beta": 121.57}, "sites": [["Ca", "4i", 0.0823, 0, 0.3862], ["Ca", "4i", 0.3266, 0, 0.9413], ["Sn", "2a", 0, 0, 0], ["Bi", "4i", 0.3308, 0, 0.3206]], "relaxed_in": "r²SCAN+rVV10", "starting_structure": "a calculated one from the Alexandria database"}, "values": {"sites": {"Sn": {"isomer_shift_mm_per_s": 2.13, "quadrupole_splitting_mm_per_s": -3.15, "Vzz_1e21_V_per_m2": 37.7, "asymmetry": 0.25, "Vzz_axis": "at 66° to its shortest bond (to Ca)"}}}, "ground_state": {"method": "r²SCAN+rVV10", "program": "dft", "energy_above_hull_meV_per_atom": 117, "magnetic_order": "none"}, "notes_on_the_results": {"notes": ["By Löwdin's projections, Sn's valence shell holds 1.48 s and 3.44 p electrons, of which the p orbital along the axis of Vzz holds 0.80 electrons, and the two across it 1.32 each on average. These counts move charge from anions to cations, so they compare only between sites with like neighbours, and to about 0.03 electron. In our tests such counts followed large changes of a gradient, but not always those of about 10%. In a few test crystals an s electron was worth about +3.6 mm/s of shift, and a p electron −0.4.", "The remaining notes are on the crystal's structure and ground state.", "The ground state's bands, in r²SCAN+rVV10, touch or overlap only slightly, and that functional can close a real gap."]}, "run_times": {"this_property": ["r²SCAN+rVV10 single point with electric field gradients, 2 runs (7 atoms): 30 s (882 k-points) and 43 s (1,944 k-points) on 16 vCPUs (Intel Xeon).", "r²SCAN+rVV10 single point (7 atoms, 400 k-points): 14 s on 16 vCPUs (Intel Xeon).", "Together these used 23 vCPU-minutes."]}}